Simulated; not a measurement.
{"fragment": "Ir(acac)3", "formula": "IrC15H21O6", "covered_by": "Si*, 12 in the cell, or 7.4 a nm²", "abbreviations": {"acac": "acetylacetonate, C5H7O2"}, "face": "Ir(111)", "about": "Part of a network of reactions for the thermal atomic layer deposition of Ir on itself. The slab was cut from the crystal at rev-vdW-DF2's lattice (a = 3.859 Å), and is 11.1 Å thick, with its lowest 67% of atoms held. In rev-vdW-DF2's tests of this slab with Cl, CO and an adatom, a finer k-mesh than the energies' moved an energy of adsorption by up to 0.02 eV (1.0%), a wider cell (where the site was the same) by 0.05 eV (2.3%), and more held layers by 0.06 eV (2.9%), where the percentages are of those energies' mean size.", "method": "Plane-wave PAW DFT in our DFT code. rev-vdW-DF2 made the structures and vibrations, from starts that learned potentials proposed, and r²SCAN+rVV10, optB88-vdW and RPBE are single points on those structures. optB88-vdW is close kin to rev-vdW-DF2, so their agreement shows little. RPBE has no dispersion, so it binds large fragments too weakly, to the slab and to each other. A star marks what is adsorbed. Energies are electronic, with no zero-point energy unless they say so. PET-MAD ran with D3 dispersion. The slab is Ir150, with its lowest 100 atoms held, in a cell of 1.61 nm² by 35 Å, with a dipole correction. Its k-mesh is 2×2 shifted for structures and 3×3 shifted for energies, which are extrapolated from a Gaussian smearing of 0.2 eV. Each energy had a search for lower electronic states. rev-vdW-DF2's also tested for a magnet, and the other methods have spin only where it found one. In a bond or a structure the slab's atoms are marked (s) and the layer's (l), and z is from the slab's highest atom under the layer alone. Atoms count as bonded within 1.22 times the sum of their covalent radii plus 0.1 Å, and hollows of different stacking aren't told apart. Wavenumbers are with the slab held still, so by the reduced mass the stretch of a bond to one of its atoms is too low, by up to about half where that atom is much the lighter. The layer is held still too, so the stretch of a heavy atom's bond to one of its light atoms can be several times too low. The layer serves as the surface. Its atoms stay near their places in the lowest arrangement found in which all touch the slab, and none of the slab's moves by over about 1.8 Å. Each energy is taken against that layer alone. Whatever the equation names is added to the whole layer. Whether such a layer would form, or last at a process's temperature, isn't tested here.", "the_layer_alone_in_rev-vdW-DF2": {"copies_by_their_bonds": {"Si to 3 Ir": 12}, "contacts_of_bonding_length_between_copies": {"Si–Si": 10}}, "known_errors": ["Against 9 binding energies of H, O and small molecules on Ru, Rh and Ir, derived from measurements, the mean absolute error was 0.33 eV (29% of the mean size) in rev-vdW-DF2, 0.49 (43%) in r²SCAN+rVV10, 0.33 (29%) in optB88-vdW and 0.29 (25%) in RPBE. In rev-vdW-DF2, all of them were too strong. RPBE's error is mostly that of NH₃ and two alkanes, which it binds too weakly or not at all. In rev-vdW-DF2, 7 differences between them of over 0.2 eV (0.61 on average) were 25% off, and 100% had the right sign. So rev-vdW-DF2 missed our pass mark (0.2 eV and 25%, with differences under 50% off and 85% right in sign). Trends between faces are barely tested. No measured case had a halogen, a precursor or a large ligand, or was on Mo or a compound.", "In all 26 whole reactions that were checked against tabulated enthalpies (of metal halides, carbonyls and RuO₄), all four methods put the way from the gaseous precursor to the film too far uphill, by a mean 1.6 to 1.9 eV a molecule (47% to 57% of the mean size). Their spread doesn't show this error, and how it's shared among the steps is unknown.", "That check is of clean faces. Among spectators only two values were checked, water's binding among O on Ru and CO's barrier to burning among O on Rh (with 0.44 of a layer, against the measured 0.5), and the mean absolute error was 0.18 eV (20% of the mean size) in rev-vdW-DF2, 0.33 (37%) in r²SCAN+rVV10, 0.18 (21%) in optB88-vdW and 0.27 (30%) in RPBE. These are too few for a pass.", "A lower arrangement may exist. A fragment that is no step's reactant has seldom had such a start.", "Of 161 random states and tops on covered faces, a search twice as long from another seed found one lower by over 0.1 eV for 29 (18%), by 1.12 eV at most, and only a higher one for 25. It found one for 1 of the 2 that had none.", "In 14 random cases with no spin in the narrower cells, VASP's r²SCAN+rVV10 gave the saddles' heights over their two ends within 0.008 eV of this program's on average (1.0% of their mean size), and 0.04 eV at worst."], "search": "The learned potential PET-MAD relaxed 112 starts, and then 96 changes to the lowest. The starts brought the free molecule down onto the layer, so a lower form may lie behind a barrier. Another learned potential relaxed the lowest again, with more starts. DFT relaxed 4 of the proposed structures.", "reaction": "Ir(acac)3(g) → Ir(acac)3*", "its_energy_eV": {"covered": {"rev-vdW-DF2": -2.14, "r²SCAN+rVV10": -2.76, "optB88-vdW": -2.31, "RPBE": -0.12, "range": "2.64 eV, 144% of their mean size (0.62 eV without RPBE)", "signs": "agree"}, "clean": {"rev-vdW-DF2": -2.22, "r²SCAN+rVV10": -3.06, "optB88-vdW": -2.22, "RPBE": 1.53}}, "rise_from_the_clean_face_eV": {"rev-vdW-DF2": 0.09, "r²SCAN+rVV10": 0.3, "optB88-vdW": -0.09, "RPBE": -1.65, "range": "1.95 eV, 366% of their mean size (0.39 eV without RPBE)", "signs": "differ"}, "in_rev-vdW-DF2": {"bonded": "C to 1 Si; O to 1 Si", "bonded_on_the_clean_face": "C to 1 Ir (×4); O to 1 Ir (×2)", "bonds_to_the_slab_Å": {"C22–Si(l)": [1.94], "O29–Si(l)": [1.62]}, "own_bonds_Å": {"C2–C6": 1.51, "Ir1–O7": 2.02, "C6–O7": 1.29, "C6–C8": 1.4, "C8–C10": 1.41, "C10–C11": 1.51, "Ir1–O15": 2.13, "C10–O15": 1.27, "C16–C20": 1.48, "Ir1–O21": 2.02, "C20–O21": 1.26, "C20–C22": 1.48, "Ir1–C24": 2.04, "C22–C24": 1.57, "C24–C25": 1.52, "C24–O29": 1.48, "C30–C34": 1.5, "Ir1–O35": 2.01, "C34–O35": 1.29, "C34–C36": 1.41, "C36–C38": 1.41, "C38–C39": 1.5, "Ir1–O43": 2.0, "C38–O43": 1.29}, "bader_charge_e": -1.33, "bader_charges_e": {"Ir1": 1.41, "C2": 0.03, "C6": 0.72, "O7": -1.07, "C8": -0.06, "C10": 0.79, "C11": 0.02, "O15": -1.1, "C16": -0.0, "C20": 0.81, "O21": -1.03, "C22": -0.63, "C24": 0.3, "C25": 0.02, "O29": -1.34, "C30": 0.01, "C34": 0.73, "O35": -1.06, "C36": -0.05, "C38": 0.73, "C39": 0.02, "O43": -1.05}, "work_function_eV": {"the_layer_alone": 5.2, "with_it": 4.36}, "structure_Å": "Ir1 0.00 0.00 5.81; C2 1.82 2.31 8.93; H3 2.88 2.10 8.70; H4 1.69 2.35 10.01; H5 1.59 3.30 8.50; C6 0.95 1.26 8.28; O7 1.11 1.20 7.00; C8 0.11 0.48 9.07; H9 0.13 0.69 10.14; C10 -0.74 -0.57 8.66; C11 -1.53 -1.33 9.71; H12 -1.39 -0.92 10.72; H13 -1.22 -2.38 9.70; H14 -2.60 -1.30 9.45; O15 -0.91 -0.98 7.47; C16 3.14 -2.34 4.23; H17 3.25 -3.01 5.08; H18 2.86 -2.92 3.34; H19 4.11 -1.87 3.98; C20 2.11 -1.30 4.50; O21 1.48 -1.36 5.59; C22 1.85 -0.19 3.55; H23 2.84 0.28 3.34; C24 0.85 0.87 4.17; C25 1.57 2.18 4.40; H26 1.97 2.57 3.44; H27 0.88 2.93 4.82; H28 2.41 2.06 5.10; O29 -0.26 1.17 3.23; C30 -3.04 -2.53 4.35; H31 -2.83 -3.28 5.13; H32 -2.64 -2.93 3.40; H33 -4.13 -2.41 4.25; C34 -2.36 -1.25 4.73; O35 -1.08 -1.33 4.76; C36 -3.11 -0.10 5.03; H37 -4.18 -0.16 4.86; C38 -2.64 1.13 5.53; C39 -3.56 2.31 5.60; H40 -3.42 2.85 6.55; H41 -4.61 2.03 5.48; H42 -3.30 3.01 4.78; O43 -1.45 1.37 5.96; Si(l) 1.52 -0.68 1.71; Si(l) -0.18 1.60 1.66"}, "run_times": ["a search for a fragment's layers with the learned potential PET-MAD (179 atoms): 1,794 s on 16 vCPUs (AMD EPYC).", "anneals by molecular dynamics, and relaxations with a learned potential, and not DFT (162 atoms): 103 s on one shared H100.", "relaxations with a learned potential, and not DFT, 2 runs (162 to 205 atoms): 1 to 65 s each on one shared H100.", "rev-vdW-DF2 relaxation of a slab in our DFT code, 8 runs (162 to 205 atoms): 174 to 2,836 s each on 16 vCPUs (AMD EPYC, Intel Xeon).", "a run of our DFT code that needed more memory, 2 runs (162 atoms): 248 to 426 s each on 16 vCPUs (Intel Xeon).", "rev-vdW-DF2 single point on a slab in our DFT code, with a search for lower electronic states, 3 runs (162 to 205 atoms): 788 to 4,396 s each on 32 vCPUs (AMD EPYC, Intel Xeon).", "a search for a fragment's poses with the learned potential PET-MAD (205 atoms): 4,719 s on 16 vCPUs (AMD EPYC).", "r²SCAN+rVV10 single point on a slab in our DFT code, with a search for lower electronic states (162 atoms): 722 s on 16 vCPUs (AMD EPYC).", "optB88-vdW single point on a slab in our DFT code, with a search for lower electronic states (162 atoms): 881 s on 16 vCPUs (Intel Xeon).", "RPBE single point on a slab in our DFT code, with a search for lower electronic states (162 atoms): 811 s on 16 vCPUs (Intel Xeon).", "rev-vdW-DF2 single point on a slab in our DFT code, with a search for lower electronic states (162 atoms): 119 s on 16 vCPUs (AMD EPYC).", "rev-vdW-DF2 force constants of an adsorbate by finite differences in our DFT code, 8 runs (205 atoms): 2,094 to 3,369 s each on 16 vCPUs (AMD EPYC, Intel Xeon).", "r²SCAN+rVV10 single point on a slab in our DFT code, with a search for lower electronic states (205 atoms): 1,690 s on 32 vCPUs (Intel Xeon).", "optB88-vdW single point on a slab in our DFT code, with a search for lower electronic states (205 atoms): 166 s on 32 vCPUs (AMD EPYC).", "RPBE single point on a slab in our DFT code, with a search for lower electronic states (205 atoms): 127 s on 32 vCPUs (AMD EPYC)."]}